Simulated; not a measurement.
{"formula": "SrIn2Se4", "space_group": "I422", "property": "electric field gradients and quadrupole couplings", "method": {"name": "r²SCAN+rVV10", "program": "dft", "known_error": "In our tests on 74 crystals, 83 quadrupole couplings of various elements lay typically 10% from the measured ones, and within 25% four times in five, though small ones can be far off."}, "notes": ["The gradients are for atoms at rest. Vzz is the tensor's principal value of largest size. A coupling is the size of eQVzz/h, for the isotope's tabulated quadrupole moment Q (Stone, IAEA, INDC(NDS)-0833, 2021).", "Spin–orbit coupling is left out, which can move the gradients at and beside In. In our tests it moved some heavy elements' by next to nothing, and Bi's in Bi₂Se₃ by over half.", "The remaining notes are on the crystal's structure and ground state.", "The gap in r²SCAN+rVV10 is typically 20 to 30% too narrow, by our tests."], "caution": "The crystal's structure or ground state is in some doubt; see the notes after the results.", "structure": {"cell": {"a": 7.781, "c": 6.678}, "sites": [["Sr", "2a", 0, 0, 0], ["In", "4c", 0, 0.5, 0], ["Se", "8j", 0.1817, 0.6817, 0.25]], "relaxed_in": "r²SCAN+rVV10", "starting_structure": "a calculated one from the Alexandria database"}, "values": {"sites": {"Sr": {"Vzz_1e21_V_per_m2": 0.5, "asymmetry": 0.0, "isotope": "87Sr", "quadrupole_coupling_size_MHz": 3.7, "highest_NQR_line_MHz": 0.616}, "In": {"Vzz_1e21_V_per_m2": -3.01, "asymmetry": 0.56, "Vzz_axis": "along c", "isotope": "115In", "quadrupole_coupling_size_MHz": 56.2, "highest_NQR_line_MHz": 9.12}, "Se": {"Vzz_1e21_V_per_m2": -22.8, "asymmetry": 0.17}}}, "ground_state": {"method": "r²SCAN+rVV10", "program": "dft", "energy_above_hull_meV_per_atom": 43, "magnetic_order": "none"}, "notes_on_the_results": {"notes": ["By Löwdin's projections, In's p orbital along the axis of Vzz holds 0.52 electrons, and the two across it 0.54 each on average. These counts move charge from anions to cations, so they compare only between sites with like neighbours, and to about 0.03 electron. In our tests an imbalance of under 0.2 electron followed the gradient poorly.", "The remaining notes are on the crystal's structure and ground state.", "The crystal lies 43 meV per atom above another structure of this formula, one from the Materials Project in space group Fddd."]}, "run_times": {"this_property": ["r²SCAN+rVV10 single point with electric field gradients (7 atoms, 192 k-points): 19 s on 4 vCPUs (AMD EPYC).", "r²SCAN+rVV10 single point (7 atoms, 192 k-points): 22 s on 4 vCPUs (AMD EPYC).", "Together these used 2.7 vCPU-minutes."]}}